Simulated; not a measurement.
{"formula": "TiOBr", "space_group": "Pmmn", "property": "relaxed structure and ground state", "method": {"name": "r²SCAN+U+rVV10 (U = 1.4 eV on Ti)", "program": "dft", "in_general": "The crystal is relaxed with density functional theory in a plane-wave PAW code, using r²SCAN+U+rVV10, with spin. That is r²SCAN, a meta-GGA functional, with the nonlocal rVV10 term for dispersion forces and Dudarev's U of 1.4 eV on Ti, 1 eV on V, 1 eV on Cr, 1.7 eV on Mn, 2.5 eV on Fe, 2.3 eV on Co, 2.4 eV on Ni, 2.7 eV on Mo and 3 eV on W. DFT starts from a learned potential's guess (PET-MAD or PET-OMat) where that lies near the starting structure, and from the starting structure too where the guess goes far. A few collinear magnetic orders are tried wherever a moment survives, and the relaxation keeps the starting symmetry unless such an order, or an order of the orbitals, lowers it. All this is at 0 K, for perfectly ordered crystals, without zero-point energy or spin–orbit coupling. Each U acts on the metal's d orbitals, made orthogonal to its neighbours' orbitals. Shinagawa et al. fitted the values to oxides' enthalpies and cathodes' voltages (2026, arXiv:2611.35542), and we refitted V's and Fe's to measured enthalpies, since theirs act on other orbitals and are too strong on these. With a U the d electrons can settle in several states. So where a magnetic ion's electrons have a choice of orbitals, or a magnet has little or no gap, the DFT code searches for the lowest state within the cell. Where its orbitals have less symmetry than the crystal, the atoms are free to follow. Bonding puts some charge into orbitals that are formally empty, most often under 0.4 of an electron for each orbital and spin, but up to about 0.75 in those that point at the anions around trivalent or tetravalent Mn or Ni. So a d shell's printed occupations add up to more than its ion's count, by about 0.3 for a divalent ion in an oxide, 1 for a trivalent one, 2 for a tetravalent one, and 2 to 4.5 where it is formally empty.", "caveats": ["The reference energies of O₂, F₂, Cl₂ and each metal with a U, and most values of U, were fitted to measured formation enthalpies, which may have included this crystal's."]}, "caution": "Some of these results are doubtful; see the notes after them.", "values": {"volume_Å3_per_atom": 18.86, "density_g_per_cm3": 4.22, "formation_energy_eV_per_atom": -2.435, "band_gap_eV": 1.3, "least_direct_gap_eV": 1.41, "magnetic_order": "antiferromagnetic", "net_spin_moment_μB_per_formula_unit": 0.0, "largest_atomic_spin_moment_μB": 0.68}, "structure": {"origin_choice": 2, "cell": {"a": 3.522, "b": 3.777, "c": 8.505}, "sites": [["Ti", "2a", 0.25, 0.25, 0.1106], ["O", "2b", 0.25, 0.75, 0.0495], ["Br", "2b", 0.25, 0.75, 0.6706]], "relaxed_in": "r²SCAN+U+rVV10 (U = 1.4 eV on Ti)", "starting_structure": "a measured one from the Crystallography Open Database", "before_relaxation": {"space_group": "Pmmn", "origin_choice": 2, "cell": {"a": 3.487, "b": 3.787, "c": 8.529}, "sites": [["Ti", "2a", 0.25, 0.25, 0.1108], ["O", "2b", 0.25, 0.75, 0.055], ["Br", "2b", 0.25, 0.75, 0.672]]}}, "measured": ["Measured at an unlisted temperature: a = 3.487 Å, b = 3.787 Å and c = 8.529 Å (Zeitschrift für anorganische und allgemeine Chemie 387, 137, 1972; COD 1523160). The relaxed volume is 0.5% larger. In the measured cell, the relaxed fractional coordinates put every atom within 0.05 Å of its measured place."], "notes_on_the_results": {"notes": ["Relaxed TiOBr: space group Pmmn, 6 atoms in the primitive cell, 18.86 Å³ per atom, 4.22 g/cm³", "Neighbours: Ti has 4 O (2 at 1.96 and 2 at 2.23 Å, the nearest two 149° apart) and 2 Br at 2.56 Å [TiO₄Br₂ octahedron, uneven bonds, angles 81 to 105°]. O has 4 Ti (2 at 1.96 and 2 at 2.23 Å, the nearest two 149° apart). Br has 2 Ti at 2.56 Å (87° apart). The shortest Ti–Ti distance is 3.20 Å.", "The strongest bonds, judged by their lengths, form layers, and the shortest contact between those is Br–Br at 3.88 Å.", "DFT ends in this structure both from the starting structure and from a learned potential's guess.", "Formation energy: −2.435 eV per atom, from Ti's fitted energy, O₂'s fitted energy and solid Br₂ (space group Cmce).", "Magnetism: antiferromagnetic, with no net moment. Spins are opposed in half of the Ti–Ti pairs at 3.20 Å and in all at 3.52 Å. The spins form alternating (102) layers, 2.7 Å apart. The pairs that O bridges at over 140° are Ti–O–Ti at 3.78 Å (149°), all parallel. The moments within atomic spheres, whose radii are about 0.4 of each atom's shortest bond and so grow with it, are Ti ±0.68 μB.", "This is the lowest state found from ten collinear starts. On the structure relaxed from parallel spins, rougher runs with fewer k-points give the states these energies in meV per Ti, by the share of Ti–Ti pairs that are opposed: this order (half at 3.19 Å, all at 3.55 Å, none at 3.78 Å, half at 7.09 Å and none at 7.11 Å), −3.0; half at 3.19 Å, all at 3.55 Å, half at 3.78 Å, half at 7.09 Å and none at 7.11 Å, −2.5; half at 3.19 Å, all at 3.55 Å, all at 3.78 Å, half at 7.09 Å and none at 7.11 Å, −1.9; 1/4 at 3.19 Å, half at 3.55 Å, half at 3.78 Å, 3/4 at 7.09 Å and all at 7.11 Å, −1.2; parallel, 0. With each relaxed and with the full k-points, this state lies 5.4 meV per Ti below parallel spins. The list leaves out further states, from 0.0 up.", "Occupations of the d shells' natural orbitals, out of 1 for each spin, with U = 1.4 eV on Ti: Ti, majority 0.98, 0.25, 0.20, 0.13, 0.11 and minority 0.22, 0.19, 0.12, 0.10, 0.06.", "These electrons may settle in several states, and this is the lowest that a search found in this cell.", "Band gap (r²SCAN+U+rVV10): 1.30 eV, indirect. The least direct gap is 1.41 eV. That is in the zone of the magnetic cell, which is twice as large as the crystal's primitive cell and folds its bands."]}, "run_times": {"this_calculation": ["r²SCAN+U+rVV10 single point, 16 runs: from 5 s (6 atoms, 60 k-points, light settings) to 21 s (12 atoms, 24 k-points, spin-polarised, light settings) on 4 vCPUs (AMD EPYC), summing to 3.1 min.", "r²SCAN+U+rVV10 single point, 2 runs (24 atoms, spin-polarised, light settings): 12 s (3×3×3 k-mesh) and 17 s (16 k-points) on 16 vCPUs (AMD EPYC).", "r²SCAN+U+rVV10 search for the lowest filling of the orbitals, 3 runs (spin-polarised, light settings): from 25 s to 1.7 min (both of those: 6 atoms, 30 k-points) on 4 vCPUs (AMD EPYC), summing to 2.8 min.", "r²SCAN+U+rVV10 relaxation, 4 runs (spin-polarised): from 18 s (6 atoms, 336 k-points, 2 steps) to 72 s (6 atoms, 336 k-points, 12 steps) on 16 vCPUs (AMD EPYC), summing to 2.4 min.", "r²SCAN+U+rVV10 relaxation, 2 runs (6 atoms, spin-polarised): 13 s (60 k-points, 6 steps) and 34 s (80 k-points, 9 steps) on 4 vCPUs (AMD EPYC).", "r²SCAN+U+rVV10 single point with band energies, 3 runs (12 atoms, 168 k-points, spin-polarised): from 10 s (bands at 61 k-points) to 13 s (bands at 96 k-points) on 16 vCPUs (AMD EPYC), summing to 34 s.", "Together these used 82 vCPU-minutes."]}}